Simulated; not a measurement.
{"formula": "Zr2NiSi2", "space_group": "C2/m", "property": "plasma frequency and Fermi velocity", "method": {"name": "r²SCAN", "program": "The DFT code and BoltzTraP2 26.3.1", "known_error": "In our tests on 28 metals, its plasma frequencies missed the measured ones by 13% in the median and were mostly too high, most of all in the magnets Fe and FeSn, at 1.7 and 2.6 times the measured."}, "notes": ["BoltzTraP2 interpolated the bands from 2683 irreducible k-points. The sums over the Fermi surface are at 300 K, without spin–orbit coupling. The plasma frequency is Drude's, unscreened. All electrons are taken to have one mean free path λ, which isn't calculated. Correlations that make electrons heavier are left out."], "values": {"plasma_frequency_eV": 2.79, "rms_fermi_velocity_1e5_m_per_s": 2.65, "resistivity_times_mean_free_path_1e-16_ohm_m2": 19.7, "lowest_plasma_frequency_eV": 2.59, "highest_plasma_frequency_eV": 3.12, "resistivity_times_mean_free_path_along_best_axis_1e-16_ohm_m2": 17.0, "resistivity_times_mean_free_path_along_worst_axis_1e-16_ohm_m2": 22.0}, "structure": {"cell": {"a": 9.814, "b": 3.886, "c": 9.501, "beta": 117.97}, "sites": [["Zr", "4i", 0.0014, 0, 0.1752], ["Zr", "4i", 0.1896, 0, 0.6033], ["Ni", "4i", 0.2803, 0, 0.1441], ["Si", "4i", 0.3545, 0, 0.9352], ["Si", "4i", 0.4829, 0, 0.6186]], "relaxed_in": "r²SCAN", "starting_structure": "a calculated one from the Alexandria database"}, "ground_state": {"method": "r²SCAN", "program": "dft", "energy_above_hull_meV_per_atom": 0, "magnetic_order": "none"}, "notes_on_the_results": {"notes": ["The plasma frequency is 3.12 eV at 4° from [10−1], 2.64 along b and 2.59 at 6° from [101], with a root mean square of 2.79. On their own k-mesh, these sums have 0.68 states per eV and atom at the Fermi level.", "The resistivity times λ is 17.0 × 10⁻¹⁶ Ω m² at 11° from [10−1], 20.7 along b and 22.0 at 9° from [101], with a harmonic mean of 19.7."]}, "run_times": {"this_property": ["r²SCAN single point with band energies, 8 runs (10 atoms, 300 k-points): from 13 s (bands at 320 k-points) to 30 s (bands at 1,341 k-points) on 16 vCPUs, summing to 2.6 min.", "BoltzTraP2, band interpolation and Boltzmann transport, 4 runs (10 atoms, 6 bands): from 2 s (134 irreducible k-points) to 41 s (2,683 irreducible k-points) on 4 vCPUs (AMD EPYC), summing to 52 s.", "Together these used 45 vCPU-minutes."]}}